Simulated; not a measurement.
{"formula": "CuMnIrO6", "space_group": "C2/c", "property": "magnetic ground state among collinear orders", "method": {"name": "r²SCAN+U (U = 1.7 eV on Mn)", "program": "dft", "known_error": "On oxides and halides with a U in our tests, it told rightly whether a magnet has a net moment or is an antiferromagnet in 158 of 184, missed measured ordered moments by 0.3 μB on average, and gave an order to 10 of 11 that really have none. Its competing phases and elements may have used any of our builds. Put on one zero, their energies agreed within 0.13 meV per atom in nine of ten, but about one magnetic run in fifty ended in another state."}, "notes": ["The moments are spins alone, and a site's is that within a sphere whose radius is about 0.4 of its atom's shortest bond. That holds only a third to three quarters of a 4d or 5d ion's spin.", "A label such as O2 counts that element's sites, in the structure's order.", "The values with spin–orbit coupling rest on a further run, with no atom moved and the spins started along c. All the others leave it out.", "r²SCAN binds monovalent Cu in oxides too weakly against divalent Cu and the metal, by about 0.1 eV for each Cu atom in our test against measurement. So it makes Cu₂O unstable against CuO and Cu, though the real one is stable.", "The magnetic orders were compared without spin–orbit coupling, which is strong on Ir, and can change which is lowest."], "caution": "Some of these results are doubtful; see the notes after them.", "values": {"magnetic_order": "antiferromagnetic", "kind_of_order_is_decided_in_this_method": false, "net_moment_μB_per_formula_unit": 0.0, "site_moments_μB": {"Cu": [0.65, -0.65], "Mn": [2.57, -2.57], "Ir": [0.84, -0.84], "O2": [0.07, -0.07], "O3": [0.2, -0.2], "O1": [0.09, -0.09]}, "with_spin_orbit": {"sizes_of_spin_moments_μB": {"Cu": 0.65, "Mn": 2.57, "Ir": 0.75, "O": {"from": 0.06, "to": 0.19}}}, "without_it_on_the_same_k_points": {"sizes_of_spin_moments_μB": {"Cu": 0.65, "Mn": 2.57, "Ir": 0.84, "O": {"from": 0.07, "to": 0.2}}}, "list_of_orders": [{"order": "the ground state's order (spins opposed in 1/3 of the Ir–Mn pairs at 2.84 Å and all at 4.32 Å)", "energy_meV_per_magnetic_atom": -18.7}, {"order": "spins opposed in 2/3 of the Ir–Mn pairs at 2.84 Å and none at 4.32 Å", "energy_meV_per_magnetic_atom": -17.5}, {"order": "Ir opposed to Mn (spins opposed in all of the Ir–Mn pairs at 2.84 Å and all at 4.32 Å) (0.6 μB on Ir)", "energy_meV_per_magnetic_atom": -11.1}, {"order": "spins opposed in half of the Ir–Mn pairs at 2.84 Å and half at 4.32 Å", "energy_meV_per_magnetic_atom": -9.4}, {"order": "parallel spins on Mn and Ir with Cu opposed", "energy_meV_per_magnetic_atom": 0}, {"order": "Ir opposed to Mn (spins opposed in all of the Ir–Mn pairs at 2.84 Å and all at 4.32 Å) (0.4 μB on Ir)", "energy_meV_per_magnetic_atom": 9.0}]}, "structure": {"cell": {"a": 4.896, "b": 8.589, "c": 8.676, "beta": 91.66}, "sites": [["Cu", "4a", 0, 0, 0], ["Mn", "4e", 0, 0.3221, 0.25], ["Ir", "4e", 0, 0.6572, 0.25], ["O", "8f", 0.1582, 0.4881, 0.3692], ["O", "8f", 0.1742, 0.1679, 0.3716], ["O", "8f", 0.1845, 0.1859, 0.8683]], "relaxed_in": "r²SCAN+U (U = 1.7 eV on Mn)", "starting_structure": "a calculated one from the Alexandria database"}, "ground_state": {"method": "r²SCAN+U", "program": "dft", "energy_above_hull_meV_per_atom": 79}, "notes_on_the_results": {"notes": ["By their coarse meshes of k-points, the list's energies can be several meV off.", "The crystal's relaxation began in space group P-31c with 18 atoms in the primitive cell, and didn't keep that symmetry.", "The magnetic order is undecided, since the states that were compared may fill their orbitals differently. The values are for the one that ends lowest. Spins are parallel out to 2.83 Å, and opposed in all of the Ir–Mn pairs at 2.88 Å and in all of the Cu–Ir pairs at 3.49 Å.", "This is the lowest state found from 33 collinear starts. The list's distances and energies, per Cu or Mn or Ir atom, are from rougher runs with fewer k-points, on the structure relaxed from parallel spins. With the two compared states relaxed and with the full k-points, this state lies 29 meV per Cu or Mn or Ir atom below the state whose large Mn and Ir spins are parallel. The list leaves out further states, from −10.6 up.", "The starting structure's symmetry leaves electrons in a partly filled degenerate level, which this order's lower symmetry splits. Parallel spins weren't found with it split alike, so the difference between the two isn't a coupling of spins alone.", "The electrons with a U may settle in several states, and this is the lowest that a search found in this cell.", "The ground state's band edges weren't searched for again with spin–orbit coupling, so its gap with that may be too wide.", "The crystal has moments on Cu and Ir, which have no U, and in our tests on such compounds so narrow a gap in r²SCAN+U was typically a seventh of HSE06's."]}}